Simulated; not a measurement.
{"formula": "AgSe", "space_group": "C2/c", "property": "relaxed structure and formation energy", "method": {"name": "r²SCAN", "program": "dft", "known_error": "On compounds other than oxides and halides in our tests, it missed measured formation enthalpies by 0.06 eV per atom and volumes by 1.6% on average. Its competing phases and elements may have used any of our builds. Put on one zero, their energies agreed within 0.13 meV per atom in nine of ten, but about one magnetic run in fifty ended in another state."}, "notes": ["A learned potential took the relaxation's first steps, and DFT finished it. No distortion of lower symmetry was looked for, except any that an order of spins or orbitals brings, so the crystal may be unstable against one.", "The hull is built from a list of measured and predicted phases of these elements, in the same method. Most of those were relaxed by a learned potential and then loosely by DFT, which in a few left the potential's cell as it was.", "In our tests the cohesive energies of 22 transition metals missed by 0.4 eV per atom on average, and a compound carries its elements' errors in proportion.", "The states at the Fermi level are averaged over about 0.1 eV.", "The formation energy is relative to fcc Ag and trigonal Se."], "values": {"formation_energy_eV_per_atom": -0.085, "energy_above_hull_meV_per_atom": 26, "cohesive_energy_eV_per_atom": 2.78, "band_gap_eV": 0.0, "states_at_fermi_level_per_eV_per_atom": 0.35, "unenhanced_sommerfeld_coefficient_mJ_per_K2_per_mol_of_atoms": 0.82, "density_g_per_cm3": 6.88, "volume_Å3_per_atom": 22.53, "magnetic_order": "none", "dimensions_of_bonding": 3, "is_polar": false, "nearest_neighbours_Å": {"Ag–Se": 2.55}, "neighbours": {"Ag": "6 Se (2 at 2.55, 2 at 2.66 and 2 at 3.41 Å) [AgSe₆ octahedron, uneven bonds, angles 79 to 101°]", "Se": "6 Ag (2 at 2.55, 2 at 2.66 and 2 at 3.41 Å)"}, "shortest_distances_of_other_pairs_Å": {"Ag–Ag": 3.88}, "lowest_mixture_of_other_formulas": [{"formula": "AgSe2", "space_group": "Pnnm", "share_of_atoms": 0.5, "formation_energy_eV_per_atom": -0.088, "structure_is_by_analogy": true}, {"formula": "Ag2Se", "space_group": "P2_12_12_1", "share_of_atoms": 0.5, "formation_energy_eV_per_atom": -0.132, "structure_is_from": "the Materials Project"}], "energy_above_that_mixture_meV_per_atom": 26}, "structure": {"cell": {"a": 6.423, "b": 4.468, "c": 6.557, "beta": 106.67}, "sites": [["Ag", "4c", 0.25, 0.25, 0], ["Se", "4e", 0, 0.1225, 0.25]], "relaxed_in": "r²SCAN", "before_relaxation": {"source": "a calculated one from the Alexandria database", "space_group": "C2/c", "cell": {"a": 6.378, "b": 4.829, "c": 6.544, "beta": 105.4}, "sites": [["Ag", "4c", 0.25, 0.25, 0], ["Se", "4e", 0, 0.0947, 0.25]]}}, "notes_on_the_results": {"notes": ["Through its 6 Se, Ag shares edges with 12 Ag, and corners with 6 Ag (Ag–Se–Ag 155 to 165°).", "Another structure of this formula, one built by analogy with a form of AgTe, in space group Pnma, lies 8 meV per atom above the crystal.", "No lower state came from starting with parallel spins."]}, "run_times": {"relaxation_and_ground_state": ["The learned potential PET-MAD, first guess at the structure, which DFT may not use (4 atoms): 18 s on 4 vCPUs (AMD EPYC).", "r²SCAN single point, 4 runs (4 atoms): from 9 s (96 k-points, spin-polarised) to 13 s (405 k-points, spin-polarised, light settings) on 4 vCPUs (AMD EPYC), summing to 46 s.", "r²SCAN relaxation (4 atoms, 384 k-points, 5 steps): 16 s on 4 vCPUs (AMD EPYC).", "r²SCAN relaxation (4 atoms, 2,592 k-points, 7 steps): 36 s on 16 vCPUs (AMD EPYC).", "r²SCAN single point with band energies (4 atoms, 500 k-points, bands at 649 k-points): 8 s on 16 vCPUs (AMD EPYC).", "Together these used 17 vCPU-minutes."]}}